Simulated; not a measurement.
{"formula": "SrAgSn", "space_group": "P-6m2", "property": "phonon-limited electrical resistivity", "method": {"name": "An attempt at harmonic phonons and their coupling to the electrons by linear response in r²SCAN, without spin–orbit coupling", "program": "dft", "known_error": "In our tests, several metals that have been made had an imaginary phonon in PBEsol, and of the 48 that didn't, three had one in r²SCAN."}, "caution": "The crystal's structure or ground state is in some doubt; see the notes after the results.", "structure": {"cell": {"a": 4.92, "c": 3.962}, "sites": [["Sr", "1a", 0, 0, 0], ["Ag", "1d", "1/3", "2/3", 0.5], ["Sn", "1f", "2/3", "1/3", 0.5]], "relaxed_in": "r²SCAN", "starting_structure": "a calculated one from the Alexandria database"}, "values": {"resistivity_300K_microohm_cm": null}, "ground_state": {"method": "r²SCAN", "program": "dft", "energy_above_hull_meV_per_atom": 20, "magnetic_order": "none"}, "notes_on_the_results": {"notes": ["No value is given. In r²SCAN it has an imaginary harmonic phonon, of 3.7i meV at q = (0.33, 0.33, 0.33) in the reciprocal axes of the cell that is given. The crystal may distort, or be held by its atoms' own motion, or the functional may be wrong. A mode this small can also come from too few k-points. In that phonon, Sn has 79% of the atoms' mean square displacement and Sr 21%. That displacement is 79% along c and 21% in the plane of a and b. Of the mean square motion between Sn and its nearest neighbours (Ag), nearly all is across the bonds.", "The remaining notes are on the crystal's structure and ground state.", "The crystal lies 20 meV per atom above another structure of this formula, one built by analogy with a form of EuAgSn, in space group Imm2."]}, "run_times": {"this_property": ["r²SCAN single point (3 atoms, 150 k-points): 5 s on 4 vCPUs (Intel Xeon).", "r²SCAN relaxation (3 atoms, 640 k-points, 4 steps): 17 s on 4 vCPUs (Intel Xeon).", "r²SCAN relaxation (3 atoms, 3,332 k-points, 4 steps): 10 s on 16 vCPUs (Intel Xeon).", "r²SCAN DFPT electron–phonon coupling with its ground state, Boltzmann resistivity and Eliashberg equations, stopped early after an imaginary phonon (3 atoms, 9×9×9 k-mesh, 3×3×3 q-mesh): 91 s on 16 vCPUs (Intel Xeon).", "Together these used 28 vCPU-minutes."]}}